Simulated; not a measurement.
{"formula": "LaAg12", "space_group": "I4/mmm", "property": "orbital make-up of the electronic states", "method": {"name": "r²SCAN, with Löwdin's projections of the states", "program": "our DFT code", "known_error": "In our tests on 61 crystals, our DFT code and VASP agreed within 0.05 eV on a centre and 1 point on a share nine times in ten, but another choice of orbitals often changes a share by 10 to 60% of itself, and typically moves a centre by 0.1 eV, or by 0.3 for an early metal's d and 0.7 for a metal's p."}, "notes": ["Our DFT code projects the states on free atoms' orbitals, made orthogonal by Löwdin's method, and our own script averages over energy, so counts and shares are approximate.", "A shell's centre is the mean energy of the middle 80% of its filled states, over all its element's atoms, and its marks are the means around their 10% and 90% points. Its count includes its share of the bonds, so a formally empty shell has one too.", "Energies are from the Fermi level, and states are counted down to −12 eV, or −17 for La 5d. A shell may have gaps between its marks, so its centre is a mean and needn't be a level. Weight in a distant band can pull a mark far out, and the centre too.", "Densities of states are of both spins, and are converged to about 5%, except beside narrow peaks and in dips. Those at the Fermi level are averaged over about 0.1 eV, so beside a steep edge they take in its tail.", "The d shell of La is wide enough to take in part of the neighbours' states, so its weight in the filled states and at the Fermi level can be too high.", "The f shell of La is empty in the free atom, so its count is mixed in from other states, and its weight in the filled states and at the Fermi level depends much on the projection."], "caution": "Some of these results are doubtful; see the notes after them.", "values": {"filled_shells": {"La 5d": {"electrons_per_atom": 2.2, "centre_eV": -2.39, "lower_mark_eV": -5.7, "upper_mark_eV": -0.2}, "La 4f": {"electrons_per_atom": 0.1, "centre_eV": -2.2, "lower_mark_eV": -5.5, "upper_mark_eV": -0.1}, "Ag 4d": {"electrons_per_atom": 9.9, "centre_eV": -4.81, "lower_mark_eV": -6.1, "upper_mark_eV": -3.6}}, "states_at_the_fermi_level_per_eV_per_atom": 0.31, "mean_states_per_eV_per_atom_in_ranges_from_the_fermi_level": {"−1.5 to 0 eV": 0.29, "−0.3 to 0 eV": 0.33, "0 to 0.3 eV": 0.3, "0 to 1.5 eV": 0.85}, "shares_at_the_fermi_level_percent": {"La 5d": 25, "Ag 4d": 11, "La 4f": 3, "the rest": 61}, "states_at_the_fermi_level_per_eV_per_atom_of_its_element": {"La 5d": 1.0, "La 4f": 0.11, "Ag 4d": 0.038}}, "structure": {"cell": {"a": 9.541, "c": 5.489}, "sites": [["La", "2a", 0, 0, 0], ["Ag", "8f", 0.25, 0.25, 0.25], ["Ag", "8i", 0.353, 0, 0], ["Ag", "8j", 0.2817, 0.5, 0]], "relaxed_in": "r²SCAN", "starting_structure": "a calculated one from the Alexandria database"}, "ground_state": {"method": "r²SCAN", "program": "our DFT code", "energy_above_hull_meV_per_atom": 24, "magnetic_order": "none"}, "notes_on_the_results": {"notes": ["Within 1.5 eV of the Fermi level the density of states, per eV and atom and averaged over about 0.1 eV, is highest (3.37) at +1.45 eV. Within 1.5 eV of the Fermi level it is lowest (0.22) at the lower end of that range.", "The rest of the states lies in shells that aren't named, such as most elements' outer s, or in no orbital, as between the atoms. At the Fermi level it is so large that the named shells are a poor description. Most metals' empty p shells aren't projected on, so their neighbours' counts and shares take in part of that weight."]}, "run_times": {"this_property": ["Our DFT code, r²SCAN single point with density of states (13 atoms, 8×8×8 k-mesh, 14×14×14 k-mesh for the density of states): 63 s on 16 vCPUs (AMD EPYC)."]}}